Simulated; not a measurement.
{"formula": "InSbO4", "space_group": "P2_1/c", "property": "point defect", "of": {"defect": "Mg on In's site"}, "method": {"name": "DD-RSH-CAM supercell at one k-point, with the atoms held where r²SCAN left them after a search in PBEsol (or, for a state with two separate holes, where PBEsol+U then moved them), and corrected for its size", "program": "Our DFT code for the hybrid's energies, with VASP 6.6.1 for the search and the defect's orbitals, our DFT code for the band gap and the permittivities, and pydefect 0.10.1 for the correction", "known_error": "Four deep acceptors' levels were 0.4 to 1.2 eV deeper than measured. No level for a second hole on a separate O was checked against measurement. Those checks against measurement, and any on this hybrid's levels in the notes, took its energies from VASP, and weren't repeated with our DFT code's, which are used here."}, "notes": ["Charges from +1 to −1 were calculated, in a supercell of 72 atoms whose images lie 9.6 Å apart. There, at one mean-value k-point, away from Γ, VASP relaxed ten defect structures with PBEsol, and then, with r²SCAN, the best at each charge that the defect held. A relaxation stops, often at its first step in the second functional, once it is predicted to gain under 4 meV more in the first or 8 meV in the second, and that gain is counted. One that runs out of steps may have up to 50 meV left. The size correction (after Kumagai and Oba) uses a static permittivity of 9.8 to 13.0 by axis.", "The remaining notes are on the crystal's structure and ground state.", "The gap of an oxide of Zn, Cd, In or tetravalent Sn in r²SCAN is often half the real one."], "caution": "Some of these results are doubtful; see the notes after them.", "structure": {"cell": {"a": 5.754, "b": 4.802, "c": 5.691, "beta": 111.22}, "sites": [["In", "2a", 0, 0, 0], ["Sb", "2d", 0.5, 0, 0.5], ["O", "4e", 0.1712, 0.1714, 0.3686], ["O", "4e", 0.3631, 0.7141, 0.6737]], "relaxed_in": "r²SCAN", "starting_structure": "a calculated one from the Alexandria database"}, "values": {"host_band_gap_eV": 4.02, "stable_charges": [1, 0, -1], "further_charges_may_be_stable": true, "transition_levels": [{"charges": "+1/0", "above_valence_band_eV": null, "below_conduction_band_eV": null}, {"charges": "0/-1", "above_valence_band_eV": 1.96, "below_conduction_band_eV": 2.06}]}, "ground_state": {"method": "r²SCAN", "program": "our DFT code", "energy_above_hull_meV_per_atom": 0, "magnetic_order": "none"}, "notes_on_the_results": {"notes": ["VASP then ran DD-RSH-CAM on four of the defect's structures and on the perfect cell, with the atoms held. Those are the states that were stable in r²SCAN or might become so, and the hybrid hasn't tested any other charge. The valence-band top is the perfect cell's highest level, moved by r²SCAN's step from its k-point to the true top, and the gap of 4.0 eV is DD-RSH-CAM's by our DFT code. These values leave out spin–orbit coupling, which hardly changes the ground state's gap. DD-RSH-CAM's share of exact exchange falls from 100% at short range to 24% at long range, which is the inverse of the crystal's electronic permittivity, and is half way between at 0.3 Å. Our DFT code then ran each of VASP's DD-RSH-CAM supercells again, with its own PAW files, starting from VASP's spins, and sought no other spin. The hybrid's energies and forces, the potentials for its size corrections and the perfect cell's levels are all our DFT code's. VASP's runs give only the shapes and heights of the defect's orbitals, which decide whether a state counts, and the atoms' shares of the spin.", "At a charge of +1, DD-RSH-CAM was also run on a state with two holes on separate O atoms and parallel spins, which PBEsol and r²SCAN seldom keep. For its structure, VASP relaxed the state at a charge of 0 in PBEsol with a Hubbard U of 7 eV on O's 2p shell. It then started a second hole on each of two likely O atoms nearby, in turn, and kept the lowest result. The atoms' moves as that hole settled were added to the structure that the hybrid has at 0, and the atoms were held there. No energy here includes the U. With its holes 3.0 Å apart, and 2.0 and 2.1 Å from the defect, it lies 0.95 eV below the search's own state at a charge of +1, and so is the one that counts. The search's state has no spin, and holds both holes in an O–O bond of 1.58 Å, a peroxide. The search may have missed a peroxide on another pair of O atoms that is lower than either state. That would put the second hole's level further above the valence-band top, and could leave the charge between the two levels unstable. The separate holes were calculated on no other pair of O atoms, nor with opposed spins, so a state with two holes may lie lower than any here. Nor was a third hole started on a further O, which might add a level.", "As the Fermi level rises through the gap, the defect's charge goes from +1 to 0, then −1. (0/−1) lies 1.96 eV above the valence-band top and 2.06 eV below the conduction-band bottom.", "Counting from the valence-band top, the study from r²SCAN's energies, in HSE06's gap of 2.7 eV, has (0/−1) at 0.97 eV. That puts (0/−1) 1.76 eV below HSE06's conduction-band bottom. That study's energy at a charge of 0 isn't plain r²SCAN's, whose self-interaction tends to spread a carrier. The trapped hole's energy is taken from its orbital, as calculated in the same structure without that carrier. That study's figures are by VASP.", "At a charge of −1, it has 6 O at 2.06 to 2.18 Å, where In had 6 O at 2.13 to 2.21 Å. At a charge of 0, with one unpaired electron and 85% of the atoms' spin on one O, it has 6 O at 2.01 to 2.19 Å, where In had 6 O at 2.13 to 2.21 Å. At a charge of +1, with two unpaired electrons and 87% of the atoms' spin on two O, it has 6 O at 1.94 to 2.21 Å, where In had 6 O at 2.13 to 2.21 Å.", "At a charge of +1, DD-RSH-CAM leaves a force of 1.3 eV/Å, net of any in the perfect cell, on an atom, so that state might gain up to some tenths of an eV by relaxing. With self-interaction taken out, the study in r²SCAN traps a hole 0.97 eV from the valence-band top, at a charge of 0. Methods can differ by half an eV or more on such a carrier, even on one structure.", "Except in the state with two separate holes, each charge's spin was chosen at a k-point that splits degenerate levels, and in PBEsol unless another came close there, so a higher one may be the true one. Only the nearest neighbours are listed, so longer bonds may be left out.", "In the study in r²SCAN, the defect traps its first hole 0.64 eV more deeply than the perfect crystal does, and in the hybrid it binds its second less deeply than its first. So the last hole at a charge of +1 may be bound hardly more deeply, if at all, than one that traps itself in the perfect crystal: it may belong or pass to the host, and that charge may not be stable. In our tests on nine oxides of Zn, Cd or main-group metals, DD-RSH-CAM's gap was always wider than the measured one, by 0.7 eV on average. So this gap may be too wide, and levels may lie nearer one edge or both than is given.", "With two or more holes, this defect may have a lower structure than the search found, since two O atoms can then bond, and not every pair was tried. So the values that this is likeliest to change aren't given, and the others are for the structures that were found."]}, "run_times": {"this_property": ["Our DFT code, r²SCAN DFPT permittivity and Born charges with their ground state (12 atoms, 96 k-points, further k-points of its own for the field's response): 72 s on 16 vCPUs (AMD EPYC).", "Our DFT code, RPA@r²SCAN dielectric matrix at one q-point with its ground state (12 atoms, 6 k-points, 1,316 empty bands, 150 eV screening cutoff): 32 s on 16 vCPUs (Intel Xeon).", "Our DFT code, DD-RSH-CAM single point (12 atoms, 64 k-points): 35 s on 16 vCPUs (Intel Xeon).", "Our DFT code, r²SCAN single point (12 atoms, 64 k-points): 11 s on 4 vCPUs (AMD EPYC).", "Our DFT code, HSE06 single point (12 atoms, 64 k-points): 28 s on 16 vCPUs (AMD EPYC).", "Our DFT code, r²SCAN single point with band energies (12 atoms, 126 k-points, bands at 4 k-points): 13 s on 4 vCPUs (AMD EPYC).", "Our DFT code, r²SCAN DFPT Γ-point phonons, permittivity and Born charges with their ground state (12 atoms, 96 k-points, further k-points of its own for the field's response): 83 s on 16 vCPUs (AMD EPYC).", "pydefect, finite-size charge corrections, 20 runs: 2 to 5 s each on 4 vCPUs, summing to 48 s.", "Our DFT code, DD-RSH-CAM single point of a supercell, 6 runs (72 atoms, 1 k-point): from 2.2 min to 26 min (spin-polarised) on 4 vCPUs (Intel Xeon), summing to 56 min.", "Its runs, timed or not, include those on the perfect crystal, and the semilocal search for the defect's structures."]}}